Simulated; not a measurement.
{"formula": "Ga7AlAs8", "space_group": "F-43m", "property": "Seebeck coefficient against doping and temperature", "of": {"carriers": "holes"}, "method": {"name": "Boltzmann equation at a constant relaxation time, on HSE06's bands with spin–orbit coupling, as our own script fitted them to its levels and r²SCAN's", "program": "The DFT code and BoltzTraP2 26.3.1", "known_error": "In our tests on 16 doped crystals with gaps under 1 eV in r²SCAN, it missed 66 measured coefficients by 20 μV/K in the median, and nine in ten by under 70."}, "notes": ["BoltzTraP2 interpolated the bands from 59 k-points that symmetry leaves distinct, and misses further points near the edges by about 2 meV.", "Each mass is that of one parabolic band with as many holes and the same conductivity or Seebeck coefficient.", "While one sign of carrier conducts, the coefficient depends on how the relaxation time changes with energy, and not on its length. The second set of values has scattering in proportion to the density of states, which in doped crystals missed measurements by more, nearly always falling short, and sometimes had the wrong sign.", "Doping only moves the Fermi level in the static crystal's bands, which is crude at 10²¹ per cm³. Phonon drag and polarons are left out, and whether the crystal can be so doped or so heated isn't calculated."], "caution": "Some of these results are doubtful; see the notes after them.", "values": {"net_doping_per_cm3": [1e+18, 1e+19, 1e+20, 1e+21], "seebeck_coefficient_microvolt_per_K": {"300 K": [440, 248, 100, 40], "600 K": [552, 356, 182, 76], "900 K": [625, 428, 243, 103]}, "seebeck_coefficient_with_scattering_by_density_of_states_microvolt_per_K": {"300 K": [376, 188, 52, 19], "600 K": [475, 281, 112, 40], "900 K": [539, 343, 163, 57]}, "conductivity_over_relaxation_time_1e18_per_ohm_m_s": {"300 K": [0.068, 0.67, 6.1, 55], "600 K": [0.062, 0.62, 5.9, 55], "900 K": [0.059, 0.59, 5.8, 55]}, "undoped_seebeck_coefficient_microvolt_per_K": {"900 K": -478}, "undoped_seebeck_coefficient_with_scattering_by_density_of_states_microvolt_per_K": {"900 K": -767}, "undoped_conductivity_over_relaxation_time_1e18_per_ohm_m_s": {"900 K": 0.00065}, "undoped_carriers_of_each_sign_per_cm3": {"900 K": 2400000000000000.0}, "fermi_level_below_the_valence_band_top_eV": {"300 K": [-0.07, 0.0, 0.1, 0.38], "600 K": [-0.19, -0.07, 0.08, 0.37], "900 K": [-0.35, -0.17, 0.03, 0.35]}, "conductivity_mass_in_electron_masses": {"300 K": [0.42, 0.42, 0.46, 0.52], "600 K": [0.46, 0.46, 0.48, 0.51], "900 K": [0.48, 0.48, 0.49, 0.51]}, "seebeck_mass_in_electron_masses": {"300 K": [0.66, 0.67, 0.78, 1.3], "600 K": [0.79, 0.8, 0.88, 1.3], "900 K": [0.92, 0.93, 0.99, 1.2]}, "highest_power_factor_over_relaxation_time_1e10_W_per_m_K2_s": {"300 K": 8.7, "600 K": 32, "900 K": 59}, "doping_at_that_power_factor_per_cm3": {"300 K": 1e+21, "600 K": 1e+21, "900 K": 1e+21}, "seebeck_coefficient_at_that_power_factor_microvolt_per_K": {"300 K": 40, "600 K": 76, "900 K": 105}, "with_a_coefficient_of_at_least_100_microvolt_per_K": {"highest_power_factor_over_relaxation_time_1e10_W_per_m_K2_s": {"300 K": 6.1, "600 K": 28}, "doping_at_that_power_factor_per_cm3": {"300 K": 1e+20, "600 K": 5e+20}, "seebeck_coefficient_at_that_power_factor_microvolt_per_K": {"300 K": 100, "600 K": 101}}, "gap_of_these_bands_eV": 1.41}, "structure": {"cell": {"a": 11.337}, "sites": [["Ga", "4a", 0, 0, 0], ["Ga", "24g", 0.0002, 0.25, 0.25], ["Al", "4b", 0.5, 0.5, 0.5], ["As", "16e", 0.3751, 0.3751, 0.3751], ["As", "16e", 0.875, 0.875, 0.875]], "relaxed_in": "r²SCAN", "starting_structure": "an ordered model of a disordered alloy, made by putting other elements into a structure from the Materials Project or the Crystallography Open Database and relaxing it with the learned potential PET-OMat"}, "ground_state": {"method": "r²SCAN", "program": "dft", "energy_above_hull_meV_per_atom": 1, "magnetic_order": "none"}, "notes_on_the_results": {"notes": ["The bands are r²SCAN's, corrected by a fit to HSE06's own levels at 33 k-points. Near the edges the fit misses a point that is left out of it by about 3 meV, on average.", "The bands have a gap of 1.41 eV, against a gap of 0.98 eV in r²SCAN with spin–orbit coupling.", "Within 0.3 eV of their top, the valence bands have maxima at Γ (one valley, shared by 2 bands).", "The undoped values hang on the gap, and the coefficient above all on the assumption that electrons and holes have the same relaxation time. At 900 K they hold only for a perfect crystal, since a real one's defects can outnumber so few carriers. At 900 K the coefficient can be tens of μV/K off, since the sums count no state over 18 kT from the Fermi level. At 300 and 600 K the gap is too wide for the sums to give them.", "The highest power factor is sought among the dopings of 10¹⁷ to 10²¹ per cm³ that give the coefficient the carriers' own sign, and leave the Fermi level within 0.5 eV of the gap. At 300 and 600 K it is still rising at one of those limits. At 300 and 600 K its coefficient is under 100 μV/K in size, so the carriers' own conduction of heat would leave a poor thermoelectric.", "The remaining notes are on the crystal's structure and ground state.", "At its size, the gap in r²SCAN is typically 20 to 40% too narrow, by our tests, and can be under half the real one."]}, "run_times": {"this_property": ["r²SCAN+SOC single point with band energies, 5 runs (16 atoms, 3×3×3 k-mesh): from 12 s (bands at 3 k-points) to 40 s (bands at 40 k-points) on 16 vCPUs (AMD EPYC), summing to 1.9 min.", "Gaussian-process model of a hybrid's correction to the bands, 3 runs: 1 to 2 s each on 4 vCPUs (AMD EPYC), summing to 5 s.", "HSE06+SOC single point with band energies, 3 runs (16 atoms, 2×2×2 k-mesh, light settings): from 2.2 min (bands at 9 k-points) to 3.6 min (bands at 12 k-points) on 32 vCPUs (AMD EPYC), summing to 8.7 min.", "BoltzTraP2, band interpolation and Boltzmann transport (16 atoms, 30 bands, 59 irreducible k-points): 7 s on 4 vCPUs (AMD EPYC).", "BoltzTraP2, band interpolation and search for valleys (16 atoms, 30 bands, 59 irreducible k-points): 9 s on 4 vCPUs (AMD EPYC).", "Together these used 5.2 vCPU-hours."]}}